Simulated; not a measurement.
{"formula": "Ca2P", "space_group": "Fm-3m", "property": "Bader charges", "method": {"name": "r²SCAN+rVV10, with Bader's analysis of the density", "program": "our DFT code", "known_error": "In our tests on over 100 crystals, our DFT code's and VASP's mean charges of an element differed by 0.01 e in the median, and by about 0.3 e at most, in perchlorates, where our DFT code's match a calculation with all the electrons."}, "notes": ["A Bader charge is not an oxidation state: in a salt it's usually smaller, and in an alloy it also counts how the atoms share the space.", "Our own script averages the atoms' charges, and gives any maximum of the density on a bond between two like atoms of a non-metal or metalloid to those atoms.", "Electrons between the atoms, as in an electride, count as an atom's unless the density has a maximum there."], "values": {"mean_charges_e": {"Ca": 1.29, "P": -2.58}, "mean_basin_volumes_Å3": {"Ca": 16.0, "P": 46.2}}, "structure": {"cell": {"a": 6.789}, "sites": [["Ca", "8c", 0.25, 0.25, 0.25], ["P", "4a", 0, 0, 0]], "relaxed_in": "r²SCAN+rVV10", "starting_structure": "a calculated one from the Alexandria database"}, "ground_state": {"method": "r²SCAN+rVV10", "program": "our DFT code", "energy_above_hull_meV_per_atom": 56, "magnetic_order": "none"}, "run_times": {"this_property": ["Our DFT code, r²SCAN+rVV10 single point with Bader charges (3 atoms, 14×14×14 k-mesh): 6 s on 4 vCPUs (AMD EPYC)."]}}